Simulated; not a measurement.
{"formula": "Ba2Sr(AsO4)2", "space_group": "R-3m", "property": "band gap under pressure", "method": {"name": "r²SCAN, from cells of slightly less and more volume with the shape and atoms relaxed, at 0 K", "program": "dft", "known_error": "In our tests of r²SCAN on nine mostly stiff crystals without moments, the gap's dE/d ln V was on average 1.0 eV from the measured one and its dE/dP 7 meV per GPa, though a soft crystal's error per GPa can be many times that."}, "notes": ["The remaining notes are on the crystal's structure and ground state.", "The gap in r²SCAN is typically 20 to 30% too narrow, by our tests."], "values": {"gap_slope_with_pressure_meV_per_GPa": 68.4, "gap_slope_with_log_volume_eV": -5.49, "least_direct_gap_slope_with_log_volume_eV": -4.99, "hydrostatic_bulk_modulus_GPa": 80.2}, "structure": {"cell": {"a": 5.726, "c": 21.01}, "sites": [["Ba", "6c", 0, 0, 0.2045], ["Sr", "3a", 0, 0, 0], ["As", "6c", 0, 0, 0.4037], ["O", "6c", 0, 0, 0.324], ["O", "18h", 0.1615, 0.8385, 0.5695]], "relaxed_in": "r²SCAN", "starting_structure": "a calculated one, made by putting other elements into a structure from the Materials Project or the Crystallography Open Database and relaxing it with the learned potential PET-OMat"}, "ground_state": {"method": "r²SCAN", "program": "dft", "energy_above_hull_meV_per_atom": 9, "band_gap_eV": 5.15, "magnetic_order": "none"}, "notes_on_the_results": {"notes": ["With 2% less and more volume (steps of 0.02 in ln V), and the shape and atoms relaxed, the pressure changes by +1.69 and −1.52 GPa, which is a bulk modulus of 80.2 GPa. Each 1% of volume changes a by 0.38% and c by 0.23%.", "The r²SCAN gap changes by +111 meV when squeezed and by −108 meV when stretched, so dE/d ln V is −5.49 eV and dE/dP is 68.4 meV per GPa.", "The least direct gap changes by +100 meV when squeezed and by −99 meV when stretched, so its dE/d ln V is −4.99 eV and its dE/dP is 62.2 meV per GPa."]}, "run_times": {"this_property": ["r²SCAN relaxation in a fixed cell, 5 runs (13 atoms, 196 k-points): from 9 s (3 steps) to 13 s (5 steps) on 16 vCPUs (AMD EPYC), summing to 59 s.", "r²SCAN single point with band energies, 3 runs (13 atoms, 4×4×4 k-mesh, bands at 26 k-points): 11 to 14 s each on 4 vCPUs (AMD EPYC), summing to 38 s.", "Together these used 18 vCPU-minutes."]}}